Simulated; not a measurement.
{"formula": "AlH5", "space_group": "P2/m", "property": "effective masses", "method": {"name": "r²SCAN+rVV10 without spin–orbit coupling or phonons, as the bare bands' conductivity masses, averaged over each edge's carriers at 300 K", "program": "The DFT code and BoltzTraP2 26.3.1", "known_error": "In our tests against HSE06 with spin–orbit coupling, r²SCAN's mean masses were 8% off for the electrons of 12 semiconductors and 13% off for the holes of nine, which were mostly too light."}, "notes": ["The layers lie in the ab plane.", "A carrier's mass is the harmonic mean over directions.", "The distance to the next band is the least at one k-point, among the states within 0.1 eV of the edge.", "Coordinates of k are in the reciprocal axes of the conventional cell.", "The remaining notes are on the crystal's structure and ground state.", "The gap in r²SCAN+rVV10 is typically 20 to 30% too narrow, by our tests."], "values": {"electron_mass_mₑ": 0.41, "electron_masses_by_direction_mₑ": {"along a": 0.24, "along b": 0.33, "normal to the ab plane": 16}, "electron_mass_within_layers_mₑ": 0.28, "electron_density_of_states_mass_mₑ": 0.91, "effective_density_of_conduction_states_at_300_K_per_cm3": 2.2e+19, "conduction_bottom_at": "zone-boundary point k = (0.5, 0.5, 0)", "distance_to_the_next_conduction_band_eV": 2.48, "hole_mass_mₑ": 0.78, "hole_masses_by_direction_mₑ": {"along b": 0.29, "along a": 2.8, "along c": 12}, "hole_mass_within_layers_mₑ": 0.53, "hole_density_of_states_mass_mₑ": 3.1, "effective_density_of_valence_states_at_300_K_per_cm3": 1.4e+20, "valence_top_at": "Γ", "distance_to_the_next_valence_band_eV": 2.08}, "structure": {"cell": {"a": 2.612, "b": 3.386, "c": 6.322, "beta": 91.63}, "sites": [["Al", "1a", 0, 0, 0], ["H", "1b", 0, 0.5, 0], ["H", "2m", 0.4875, 0, 0.8176], ["H", "2n", 0.1075, 0.5, 0.5399]], "relaxed_in": "r²SCAN+rVV10", "starting_structure": "a calculated one from the Alexandria database"}, "ground_state": {"method": "r²SCAN+rVV10", "program": "dft", "energy_above_hull_meV_per_atom": 35, "magnetic_order": "none"}, "run_times": {"this_property": ["r²SCAN+rVV10 single point with band energies, 5 runs (6 atoms, 160 k-points): from 4 s (bands at 279 k-points) to 11 s (bands at 320 k-points) on 4 vCPUs, summing to 36 s.", "BoltzTraP2, band interpolation and Boltzmann transport (6 atoms, 2 bands, 749 irreducible k-points): 13 s on 4 vCPUs (AMD EPYC).", "Together these used 3.3 vCPU-minutes."]}}